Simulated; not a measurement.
{"formula": "AgAl4", "space_group": "Immm", "property": "orbital make-up of the electronic states", "method": {"name": "r²SCAN, with Löwdin's projections of the states", "program": "our DFT code", "known_error": "In our tests on 61 crystals, our DFT code and VASP agreed within 0.05 eV on a centre and 1 point on a share nine times in ten, but another choice of orbitals often changes a share by 10 to 60% of itself, and typically moves a centre by 0.1 eV, or by 0.3 for an early metal's d and 0.7 for a metal's p."}, "notes": ["Our DFT code projects the states on free atoms' orbitals, made orthogonal by Löwdin's method, and our own script averages over energy, so counts and shares are approximate.", "A shell's centre is the mean energy of the middle 80% of its filled states, over all its element's atoms, and its marks are the means around their 10% and 90% points. Its count includes its share of the bonds, so a formally empty shell has one too.", "Energies are from the Fermi level, and states are counted down to −12 eV, or −17 for Al 3p. A shell may have gaps between its marks, so its centre is a mean and needn't be a level. Weight in a distant band can pull a mark far out, and the centre too.", "Densities of states are of both spins, and are converged to about 5%, except beside narrow peaks and in dips. Those at the Fermi level are averaged over about 0.1 eV, so beside a steep edge they take in its tail.", "The rest of the states lies in shells that aren't named, such as most elements' outer s, or in no orbital, as between the atoms. Most metals' empty p shells aren't projected on, so their neighbours' counts and shares take in part of that weight."], "caution": "The crystal's structure or ground state is in some doubt; see the notes after the results.", "structure": {"cell": {"a": 2.823, "b": 4.059, "c": 14.217}, "sites": [["Ag", "2a", 0, 0, 0], ["Al", "4i", 0, 0, 0.2019], ["Al", "4i", 0, 0, 0.3981]], "relaxed_in": "r²SCAN", "starting_structure": "a calculated one from the Alexandria database"}, "values": {"filled_shells": {"Ag 4d": {"electrons_per_atom": 9.7, "centre_eV": -5.94, "lower_mark_eV": -7.0, "upper_mark_eV": -4.5}, "Al 3p": {"electrons_per_atom": 2.2, "centre_eV": -4.46, "lower_mark_eV": -8.8, "upper_mark_eV": -0.9}}, "states_at_the_fermi_level_per_eV_per_atom": 0.34, "mean_states_per_eV_per_atom_in_ranges_from_the_fermi_level": {"−1.5 to 0 eV": 0.33, "−0.3 to 0 eV": 0.34, "0 to 0.3 eV": 0.35, "0 to 1.5 eV": 0.35}, "shares_at_the_fermi_level_percent": {"Al 3p": 60, "Ag 4d": 4, "the rest": 35}, "states_at_the_fermi_level_per_eV_per_atom_of_its_element": {"Ag 4d": 0.075, "Al 3p": 0.25}}, "ground_state": {"method": "r²SCAN", "program": "our DFT code", "energy_above_hull_meV_per_atom": 48, "magnetic_order": "none"}, "notes_on_the_results": {"notes": ["Within 1.5 eV of the Fermi level the density of states, per eV and atom and averaged over about 0.1 eV, is highest (0.38) at the upper end of that range. Within 1.5 eV of the Fermi level it is lowest (0.29) at the lower end of that range.", "The remaining notes are on the crystal's structure and ground state.", "Another structure of this formula, one from Alexandria in space group R-3m, lies 37 meV per atom below the crystal."]}, "run_times": {"this_property": ["Our DFT code, r²SCAN single point with density of states (5 atoms, 13×13×13 k-mesh, 24×24×24 k-mesh for the density of states): 11 s on 16 vCPUs (AMD EPYC)."]}}